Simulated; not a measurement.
{"formula": "Cs6Rb2Au2O", "space_group": "C2/m", "property": "electric field gradients and quadrupole couplings", "method": {"name": "r²SCAN", "program": "dft", "known_error": "These runs use's own PAW data, which differ from the ground state's."}, "notes": ["The gradients are for atoms at rest. Vzz is the tensor's principal value of largest size. A coupling is the size of eQVzz/h, for the isotope's tabulated quadrupole moment Q (Stone, IAEA, INDC(NDS)-0833, 2021). A site's number counts its element's sites in the structure's order.", "Spin–orbit coupling is left out, which can move the gradients at and beside Au. In our tests it moved some heavy elements' by next to nothing, and Bi's in Bi₂Se₃ by over half."], "caution": "Some of these results are doubtful; see the notes after them.", "structure": {"cell": {"a": 8.649, "b": 15.262, "c": 10.826, "beta": 91.1}, "sites": [["Cs", "4i", 0.2798, 0, 0.6488], ["Cs", "8j", 0.1313, 0.1362, 0.3461], ["Rb", "4g", 0, 0.3346, 0], ["Au", "4h", 0, 0.3312, 0.5], ["O", "2c", 0, 0, 0.5]], "relaxed_in": "r²SCAN", "starting_structure": "a calculated one from the Alexandria database"}, "values": {"sites": {"Cs1": {"Vzz_1e21_V_per_m2": -11.1, "asymmetry": 0.04, "isotope": "133Cs", "quadrupole_coupling_size_MHz": 0.922, "highest_NQR_line_MHz": 0.198}, "Cs2": {"Vzz_1e21_V_per_m2": -10.8, "asymmetry": 0.07, "isotope": "133Cs", "quadrupole_coupling_size_MHz": 0.896, "highest_NQR_line_MHz": 0.192}, "Rb": {"Vzz_1e21_V_per_m2": 2.4, "asymmetry": 0.01, "isotope": "87Rb", "quadrupole_coupling_size_MHz": 7.75, "highest_NQR_line_MHz": 3.87}, "Au": {"Vzz_1e21_V_per_m2": -5.54, "asymmetry": 0.09, "Vzz_axis": "along c", "isotope": "197Au", "quadrupole_coupling_size_MHz": 73.3, "highest_NQR_line_MHz": 36.7}, "O": {"Vzz_1e21_V_per_m2": -0.21, "asymmetry": 0.43, "isotope": "17O", "quadrupole_coupling_size_MHz": 0.131, "highest_NQR_line_MHz": 0.038}}}, "ground_state": {"method": "r²SCAN", "program": "dft", "energy_above_hull_meV_per_atom": 42, "magnetic_order": "none"}, "notes_on_the_results": {"notes": ["By Löwdin's projections in the DFT code, Au's d orbitals hold 9.82 electrons, and dxy + dx²−y² − (dxz + dyz)/2 − dz² is −0.02, with z along the axis of Vzz. These counts move charge from anions to cations, so they compare only between sites with like neighbours, and to about 0.03 electron. A positive imbalance makes Vzz more positive, but uneven p orbitals, which aren't counted, often outweigh it.", "The gradient at Au is less sure than the known error says. Those of linear gold(I) were 11 to 38% too small, and those of square-planar gold(III) up to 1.9 mm/s off, most of all where the measured one is near zero.", "At Cs1, Cs2, Rb and O, a coarser mesh of k-points may change the gradient by up to a quarter, or by 0.04 × 10²¹ V/m² where it is small."]}, "run_times": {"this_property": ["r²SCAN single point with electric field gradients (11 atoms, 300 k-points): 2.6 min on 4 vCPUs (Intel Xeon).", "r²SCAN single point with electric field gradients on a coarser k-mesh as a check (11 atoms, 144 k-points): 95 s on 4 vCPUs (Intel Xeon).", "r²SCAN single point, 2 runs (11 atoms, 144 k-points, spin-polarised): 2.2 to 3.0 min each on 16 vCPUs (Intel Xeon).", "Together these used 1.7 vCPU-hours."]}}